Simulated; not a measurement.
{"formula": "MnPa6Cl15", "space_group": "Fmm2", "property": "electric field gradients and quadrupole couplings", "method": {"name": "r²SCAN+U+rVV10 (U = 1.7 eV on Mn)", "program": "dft", "known_error": "In our tests on 74 crystals, none a known magnet or with a U, 83 quadrupole couplings lay typically 10% from the measured ones, but small ones can be far off, and in four salts with nearly degenerate d orbitals Fe's Mössbauer splittings were mostly 1.6 to 3 times too large."}, "notes": ["The gradients are for atoms at rest. Vzz is the tensor's principal value of largest size. A coupling is the size of eQVzz/h, for the isotope's tabulated quadrupole moment Q (Stone, IAEA, INDC(NDS)-0833, 2021). A site's number counts its element's sites in the structure's order.", "Spin–orbit coupling is left out, which can move the gradients at and beside Pa. In our tests it moved some heavy elements' by next to nothing, and Bi's in Bi₂Se₃ by over half.", "The gradients are those of the magnetic state, whose order, uneven filling of the orbitals or slight distortion can give a site a gradient or an asymmetry that the structure's symmetry forbids. Where it makes a site's atoms differ, the largest is given. An NQR line leaves out the hyperfine field of that order, which would split it.", "The remaining notes are on the crystal's structure and ground state.", "Few compounds of Pa have been made, so a missing competing phase is likelier than usual.", "A partly filled 5f shell has several states in r²SCAN, and a calculation can end in one that is up to 0.1 eV per atom above the lowest, with another gap and another ranking of the magnetic orders. An order of the 5f electrons can distort a crystal far more here than it really does: in our tests it strained a cubic one by 3.5%.", "r²SCAN puts the filled 5f levels of protactinium too high and the empty ones too low, so the real gap may be much wider than r²SCAN's, as it was by 1.5 to 2 eV in our tests of three dioxides.", "r²SCAN+U+rVV10 can choose the wrong magnetic order, or give one to a crystal that really has none."], "caution": "Some of these results are doubtful; see the notes after them.", "values": {"sites": {"Mn": {"Vzz_1e21_V_per_m2": 21.1, "asymmetry": 0.0, "isotope": "55Mn", "quadrupole_coupling_size_MHz": 168, "highest_NQR_line_MHz": 50.5}, "Pa1": {"Vzz_1e21_V_per_m2": null}, "Pa2": {"Vzz_1e21_V_per_m2": null}, "Pa3": {"Vzz_1e21_V_per_m2": null}, "Cl1": {"Vzz_1e21_V_per_m2": -2.9, "asymmetry": 0.83, "Vzz_axis": "along a", "isotope": "35Cl", "quadrupole_coupling_size_MHz": 5.74, "highest_NQR_line_MHz": 3.18}, "Cl2": {"Vzz_1e21_V_per_m2": 8.72, "asymmetry": 0.0, "Vzz_axis": "along a (towards a neighbouring Pa)", "isotope": "35Cl", "quadrupole_coupling_size_MHz": 17.2, "highest_NQR_line_MHz": 8.61}, "Cl3": {"Vzz_1e21_V_per_m2": -3.06, "asymmetry": 0.74, "Vzz_axis": "along a", "isotope": "35Cl", "quadrupole_coupling_size_MHz": 6.05, "highest_NQR_line_MHz": 3.29}, "Cl4": {"Vzz_1e21_V_per_m2": -3.01, "asymmetry": 0.79, "Vzz_axis": "along a", "isotope": "35Cl", "quadrupole_coupling_size_MHz": 5.94, "highest_NQR_line_MHz": 3.26}, "Cl5": {"Vzz_1e21_V_per_m2": 6.53, "asymmetry": 0.04, "Vzz_axis": "towards a neighbouring Pa", "isotope": "35Cl", "quadrupole_coupling_size_MHz": 12.9, "highest_NQR_line_MHz": 6.45}, "Cl6": {"Vzz_1e21_V_per_m2": -2.58, "asymmetry": 0.81, "Vzz_axis": "at 89° to its shortest bond (to Pa)", "isotope": "35Cl", "quadrupole_coupling_size_MHz": 5.1, "highest_NQR_line_MHz": 2.81}, "Cl7": {"Vzz_1e21_V_per_m2": -2.64, "asymmetry": 0.89, "Vzz_axis": "at 90° to its shortest bond (to Pa)", "isotope": "35Cl", "quadrupole_coupling_size_MHz": 5.21, "highest_NQR_line_MHz": 2.93}}}, "structure": {"cell": {"a": 10.257, "b": 15.837, "c": 15.821}, "sites": [["Mn", "4a", 0, 0, 0], ["Pa", "8c", 0, 0.1258, 0.1244], ["Pa", "8c", 0, 0.1256, 0.8731], ["Pa", "8d", 0.23, 0, 0.9982], ["Cl", "4a", 0, 0, 0.2447], ["Cl", "4a", 0, 0, 0.4973], ["Cl", "4a", 0, 0, 0.7526], ["Cl", "8c", 0, 0.2461, 0.9987], ["Cl", "8c", 0, 0.2495, 0.2491], ["Cl", "16e", 0.2366, 0.1228, 0.3754], ["Cl", "16e", 0.2369, 0.1232, 0.6215]], "relaxed_in": "r²SCAN+U+rVV10 (U = 1.7 eV on Mn)", "starting_structure": "a calculated one from the Alexandria database"}, "ground_state": {"method": "r²SCAN+U+rVV10", "program": "dft", "energy_above_hull_meV_per_atom": 146, "magnetic_order": "ferrimagnetic"}, "notes_on_the_results": {"notes": ["In 10²¹ V/m², Vzz comes out as −8.36 (asymmetry 0.58) at Pa1, −8.78 (asymmetry 0.99) at Pa2 and +19.4 (asymmetry 0.01) at Pa3. That isn't given as a value, since the f shell may be partly filled, and this calculation can't be relied on for which of its orbitals are filled.", "By Löwdin's projections, Cl2's p orbital along the axis of Vzz holds 1.64 electrons, and the two across it 1.84 each on average; Cl3's p orbital along the axis of Vzz holds 1.82 electrons, and the two across it 1.75 each on average; Cl5's p orbital along the axis of Vzz holds 1.69 electrons, and the two across it 1.84 each on average. These counts move charge from anions to cations, so they compare only between sites with like neighbours, and to about 0.03 electron. In our tests an imbalance of under 0.2 electron followed the gradient poorly.", "Where the asymmetry is near 1, Vzz's sign and axis say little.", "The remaining notes are on the crystal's structure and ground state.", "The crystal's structure is within 0.1 Å of space group I4/mmm.", "The crystal's relaxation began in space group Im-3m with 22 atoms in the primitive cell, and didn't keep that symmetry.", "The lowest calculated mixture of competing phases rests on the fitted energy of Mn, with which that metal's compounds are usually off by 0.1 eV for each of its atoms, and seldom by over 0.3. Alloys and other metal-rich compounds of Mn are left out in r²SCAN+U+rVV10, and one of them might lower the mixture.", "The ground state's moments on protactinium are the spins alone, without the orbital moments that spin–orbit coupling brings. The real moments on protactinium, and their order, may be quite different, or they may vanish.", "Against the structure on which the magnetic orders were first compared, the lowest one's relaxation strains the crystal by up to 5.3% and shifts atoms by up to 0.15 Å.", "The electrons with a U may settle in several states, and this is the lowest that a search found in this cell."]}, "run_times": {"this_property": ["r²SCAN+U+rVV10 single point with electric field gradients (22 atoms, 4×4×4 k-mesh, spin-polarised): 4.3 min on 16 vCPUs (Intel Xeon).", "r²SCAN+U+rVV10 single point (22 atoms, 4×4×4 k-mesh, spin-polarised): 5.1 min on 16 vCPUs (Intel Xeon).", "Together these used 2.5 vCPU-hours."]}}